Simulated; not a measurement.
{"formula": "SnO2", "space_group": "P4_2/mnm", "property": "a dopant's or impurity's charge states, levels and formation energy", "of": {"defect": "Ti on Sn's site"}, "series": ["Guests on Sn's site in SnO2 (P4_2/mnm)", "Ti on Sn's site in different crystals"], "results": {"r²SCAN": {"method": {"name": "r²SCAN supercell at one k-point, searched from several starting structures in PBEsol, corrected for its size, and set against HSE06's band edges, with the energies of the states that are stable or nearly so from a larger supercell of 144 atoms", "program": "VASP 6.6.1 for the supercells and the alignment of the band edges, and our DFT code for the host's permittivities, gap in HSE06 and competing phases, with our own scripts for the search, the relaxations and the size correction", "known_error": "As it's run here, against 45 measured levels of 3d metals on a site (19 in Si or Ge), this method was 0.21 eV off on average, or 17% of the gap (101% at worst), and mostly too high, where guessing mid-gap is 24% off. Any that it didn't find in the gap (8) count as at its edge. That missed our pass mark, since it often mistook the change from one guest to another. As it's run here, 30 levels of 3d metals were 0.19 eV from measured ones on average, or 22% of their mean depth, and mostly too high. Any that it didn't find in the gap (1) count as at its edge. The tests of the method as it's run here weren't blind: the calculation, and our rules for which values count, were refined after results on those cases had been seen, though nothing was fitted to them. With earlier builds and no larger supercell, a blind test passed our mark on 28 levels of Ti to Cu, nearly all in tetrahedral semiconductors, whose depths were 0.18 eV from measured ones on average (21% of the mean depth), though both in gaps of over 3.5 eV were 0.8 eV too high. Localised holes have come out as much as 0.8 eV too deep, which for Zn in Ga₂O₃ was 108% of the measured depth. Formation energies were checked only for 8 interstitial 3d metals in Si, and were 0.43 eV (16%) from measured ones on average, and mostly too low.", "formation_energies": "They are VASP's, all shifted by under 0.01 eV, which is our DFT code's difference from it on single points at a charge of 0, each with its own elements. That is because VASP's PAW files here are lighter."}, "values": {"host_band_gap_in_HSE06_eV": 2.85, "stable_charges": [1, 0], "transition_levels": [{"charges": "+1/0", "rests_on": "the carrier's orbital in the distorted cell without it, which avoids self-interaction", "above_valence_band_eV": 0.35, "below_conduction_band_eV": 2.5, "kind": "hole localised at the defect"}], "formation_energy_with_fermi_level_at_valence_band_top_eV": {"+2": 0.2, "+1": 0.03, "0": 0.38}, "formation_energy_with_fermi_level_in_mid_gap_eV": 0.38, "growth_for_these_energies": {"favours_the_defect": "most", "chemical_potentials_from_elements_at_0_K_eV": {"Ti": -4.39, "Sn": 0.0}, "in_equilibrium_with": ["solid TiO₂ from the Materials Project"]}, "unpaired_electrons": {"+1": 1, "0": 0}, "capture_of_a_carrier": {"charge_before": 1, "captures": "electron", "zero_phonon_line_eV": 2.51, "relaxation_energy_eV": 1.01, "mean_phonon_energy_meV": 53, "huang_rhys_factor": 19.0, "classical_barrier_to_nonradiative_capture_eV": 0.56, "emission_peak_if_radiative_eV": 1.5, "emission_width_at_300_K_eV": 0.62}}, "bader_charges": {"method": "Bader's partition of r²SCAN's density in our DFT code, on VASP's structures and spins, in units of e. They are usually much smaller than formal charges.", "by_the_cell's_charge": {"0": {"guest": 2.41, "nearest_neighbours": [{"element": "O", "count": 6, "mean_charge": -1.28, "in_the_perfect_crystal": -1.31}]}}}, "second_code": {"method": "Our DFT code repeated the stable states in r²SCAN as single points on VASP's structures and spins, with its own PAW files and its own energies of the elements. It then searched each for a lower electronic state, with the spin free and the atoms held. The structures, the band edges, any change in a larger supercell and any hydrogen-like estimate are taken from the first calculation, so those aren't checked. For a localised carrier only the closed shell at its structure was repeated, since its energy is taken from that.", "levels_above_valence_band": {"(+1/0)": {"VASP_eV": 0.35, "dft_eV": 0.35, "difference_as_percent_of_the_gap": 0.1}}, "formation_energy_from_the_elements_in_mid_gap": {"VASP_eV": -4.01, "dft_eV": -4.01, "difference_as_percent": 0.0}, "search_by_charge": {"0": "It found no state more than 0.05 eV lower."}}}, "HSE06": {"method": {"name": "HSE06 supercell at one k-point, with the atoms relaxed from where r²SCAN left them after a search in PBEsol, and corrected for its size, with r²SCAN's changes of energy in a larger supercell of 144 atoms", "program": "Our DFT code, after the semilocal runs in VASP 6.6.1, with our own scripts for the search, the relaxations and the size correction", "known_error": "As it's run here, against 45 measured levels of 3d metals on a site (19 in Si or Ge), this method was 0.18 eV off on average, or 16% of the gap (101% at worst), where guessing mid-gap is 24% off. Any that it didn't find in the gap (7) count as at its edge. That missed our pass mark, since it often mistook the change from one guest to another. As it's run here, 30 levels of 3d metals were 0.18 eV from measured ones on average, or 21% of their mean depth. Any that it didn't find in the gap (5) count as at its edge. The tests of the method as it's run here weren't blind: the calculation, and our rules for which values count, were refined after results on those cases had been seen, though nothing was fitted to them. It usually binds a localised hole less deeply than the study in r²SCAN does."}, "values": {"host_band_gap_eV": 2.86, "stable_charges": [2, 0], "further_charges_may_be_stable": true, "transition_levels": [{"charges": "+2/0", "above_valence_band_eV": 0.21, "below_conduction_band_eV": 2.65}]}}, "DD-RSH-CAM": {"method": {"name": "DD-RSH-CAM supercell at one k-point, with the atoms relaxed from where r²SCAN left them after a search in PBEsol, and corrected for its size, with r²SCAN's changes of energy in a larger supercell of 144 atoms", "program": "Our DFT code, after the semilocal runs in VASP 6.6.1, with our own scripts for the search, the relaxations and the size correction", "known_error": "As it's run here, against 42 measured levels of 3d metals on a site (19 in Si or Ge), this method was 0.23 eV off on average, or 19% of the gap (89% at worst), where guessing mid-gap is 24% off. Any that it didn't find in the gap (7) count as at its edge. That missed our pass mark, since it often mistook the change from one guest to another. It gave no value for 3 more. As it's run here, 27 levels of 3d metals were 0.44 eV from measured ones on average, or 51% of their mean depth. We count that as a miss. Any that it didn't find in the gap (7) count as at its edge. It gave no value for 3 more, which may be the harder ones. The tests of the method as it's run here weren't blind: the calculation, and our rules for which values count, were refined after results on those cases had been seen, though nothing was fitted to them. Localised holes have come out over 1 eV too deep, which for Li in MgO is over 150% of the measured depth."}, "values": {"host_band_gap_eV": 4.14, "stable_charges": [2, 1, 0], "transition_levels": [{"charges": "+2/+1", "above_valence_band_eV": 1.02, "below_conduction_band_eV": 3.13}, {"charges": "+1/0", "above_valence_band_eV": 1.44, "below_conduction_band_eV": 2.7}], "capture_of_a_carrier": {"charge_before": 1, "captures": "electron", "zero_phonon_line_eV": 2.7, "relaxation_energy_eV": 1.42, "mean_phonon_energy_meV": 51, "huang_rhys_factor": 27.6, "classical_barrier_to_nonradiative_capture_eV": 0.29, "emission_peak_if_radiative_eV": 1.28, "emission_width_at_300_K_eV": 0.73}, "further_charges_may_be_stable": true}}}, "formation_energy_from_the_elements_in_mid_gap": {"about": "The guest comes from its element at 0 K, and any atom that it replaces returns to its own, so no compound limits their chemical potentials. The Fermi level is in the middle of HSE06's gap, and each method has its own lowest charge there. The elements have r²SCAN's structures and magnetic orders in each method, but for weak moments and moves worth under 0.05 eV, and any change that r²SCAN found in a larger supercell is added in each. Unless it's noted otherwise, the r²SCAN and rev-vdW-DF2 values are VASP's, shifted by our DFT code's difference from it on single points in r²SCAN. The HSE06 value comes from the same code and supercells as its levels, with no dispersion forces. The rev-vdW-DF2 value comes from single points in VASP on r²SCAN's structures and spins, at each charge within 0.5 eV of the lowest in r²SCAN. HSE06's and rev-vdW-DF2's formation energies haven't been checked against measurements. HSE06's value rests on elemental Ti, and a hybrid is poorly suited to a metal with partly filled d bands.", "r²SCAN": {"program": "VASP, shifted towards our DFT code", "charge": 0, "energy_eV": -4.01}, "HSE06": {"program": "our DFT code", "charge": 0, "energy_eV": -4.12, "by_charge_with_fermi_level_at_valence_band_top_eV": {"+2": -4.55, "0": -4.12}}, "rev-vdW-DF2": {"program": "VASP, shifted towards our DFT code", "charge": 0, "energy_eV": -4.07}, "agreement": {"on_the_sign": "they agree", "spread_eV": 0.11, "spread_as_percent_of_the_mean_size": 3}}, "explaining_quantities": {"about": "These are for the first supercell, and the charges that came out stable, except those whose energy is only an estimate. Each functional relaxes from the last one's structure, and stops once it's predicted to gain under 8 meV more (16 in r²SCAN, after its first step), so distances may be a few hundredths of an Å off its own minimum, or still the last one's. One k-point can split bonds that should be equal, by as much as 6% for a soft centre in a narrow gap, and so a splitting of that size doesn't show a real distortion. A guest's move off its site may be false too. Orbitals are Kohn–Sham ones at the supercell's one k-point, which misses the band edges, and count from that functional's own valence-band top with no correction for the cell's charge, so they aren't transition levels. The nearest atoms needn't all be bonded.", "host_band_edges_on_r²SCAN's_structure_with_the_mean_potentials_aligned": {"r²SCAN": {"valence_band_top_eV": 0.0, "conduction_band_bottom_eV": 1.8}, "HSE06": {"valence_band_top_eV": -0.92, "conduction_band_bottom_eV": 1.93}}, "host_static_permittivity_in_r²SCAN_principal_values": [9.6, 12.0, 12.0], "r²SCAN": {"moments_and_shares": "within VASP's atomic spheres", "nearest_atoms_of_the_replaced_atom_Å": {"O": [2.06, 2.06, 2.07, 2.07, 2.07, 2.07]}, "by_charge": {"+1": {"nearest_atoms_Å": {"O": [1.85, 1.97, 1.97, 1.98, 1.98, 2.23]}, "guest_off_its_site_Å": 0.19, "largest_move_of_a_host_atom_Å": 0.1, "percent_of_the_trapped_carrier_on_the_guest": 0}, "0": {"no_atom_moved_in_this_functional": true, "nearest_atoms_Å": {"O": [1.97, 1.97, 1.98, 1.98, 1.99, 2.0]}, "guest_off_its_site_Å": 0.01, "largest_move_of_a_host_atom_Å": 0.1, "the_cell's_moment_μB": 0, "highest_filled_orbital": {"eV": -0.11, "percent_on_the_guest": 0}, "lowest_empty_orbital": {"eV": 2.83, "percent_on_the_guest": 14}}}}, "HSE06": {"moments_and_shares": "Hirshfeld's and Voronoi's, in our DFT code", "nearest_atoms_of_the_replaced_atom_Å": {"O": [2.06, 2.06, 2.06, 2.06, 2.06, 2.06]}, "by_charge": {"+2": {"nearest_atoms_Å": {"O": [1.83, 1.83, 1.97, 1.99, 2.01, 2.13]}, "guest_off_its_site_Å": 0.32, "largest_move_of_a_host_atom_Å": 1.06, "the_cell's_moment_μB": 0, "highest_filled_orbital": {"eV": -0.19, "percent_on_the_guest": 0}, "lowest_empty_orbital": {"eV": 3.74, "percent_on_the_guest": 2}}, "0": {"no_atom_moved_in_this_functional": true, "nearest_atoms_Å": {"O": [1.97, 1.97, 1.98, 1.98, 1.99, 2.0]}, "guest_off_its_site_Å": 0.01, "largest_move_of_a_host_atom_Å": 0.1, "the_cell's_moment_μB": 0, "highest_filled_orbital": {"eV": -0.1, "percent_on_the_guest": 0}, "lowest_empty_orbital": {"eV": 3.94, "percent_on_the_guest": 2}}}}, "DD-RSH-CAM": {"moments_and_shares": "Hirshfeld's and Voronoi's, in our DFT code", "nearest_atoms_of_the_replaced_atom_Å": {"O": [2.06, 2.06, 2.06, 2.06, 2.07, 2.07]}, "by_charge": {"+2": {"nearest_atoms_Å": {"O": [1.83, 1.83, 1.97, 1.98, 2.01, 2.12]}, "guest_off_its_site_Å": 0.32, "largest_move_of_a_host_atom_Å": 1.09, "the_cell's_moment_μB": 0, "highest_filled_orbital": {"eV": -0.17, "percent_on_the_guest": 0}, "lowest_empty_orbital": {"eV": 5.1, "percent_on_the_guest": 1}}, "+1": {"nearest_atoms_Å": {"O": [1.83, 1.98, 1.98, 1.98, 1.98, 2.23]}, "guest_off_its_site_Å": 0.2, "largest_move_of_a_host_atom_Å": 0.15, "the_cell's_moment_μB": 1, "moment_on_the_guest_μB": 0.0, "highest_filled_orbital": {"eV": -0.15, "percent_on_the_guest": 0}, "lowest_empty_orbital": {"eV": 3.92, "percent_on_the_guest": 2}}, "0": {"nearest_atoms_Å": {"O": [1.98, 1.98, 1.98, 1.98, 2.0, 2.01]}, "guest_off_its_site_Å": 0.0, "largest_move_of_a_host_atom_Å": 0.09, "the_cell's_moment_μB": 0, "highest_filled_orbital": {"eV": -0.08, "percent_on_the_guest": 0}, "lowest_empty_orbital": {"eV": 5.3, "percent_on_the_guest": 1}}}}}, "structure": {"host": {"relaxed_in": "r²SCAN", "relaxed_by": "our DFT code", "cell": {"a": 4.759, "c": 3.201}, "sites": [["Sn", "2a", 0, 0, 0], ["O", "4f", 0.3059, 0.3059, 0]], "starting_structure": "a measured one from the Crystallography Open Database"}, "defect_in_r²SCAN": {"supercell_vectors_Å": [[9.519, 0.0, 0.0], [0.0, 9.519, 0.0], [0.0, 0.0, 9.603]], "the_16_nearest_atoms_from_the_guest_by_charge_Å": {"+1": [["O", 0.82, -0.82, -1.44], ["O", 1.27, 1.5, 0.14], ["O", 0.78, -0.78, 1.63], ["O", -1.5, -1.28, 0.14], ["O", -0.99, 0.99, -1.4], ["O", -1.04, 1.04, 1.68], ["Sn", -0.13, 0.13, -3.08], ["Sn", -0.06, 0.05, 3.33], ["O", 3.2, -1.36, 0.12], ["O", 1.35, -3.2, 0.12], ["Sn", 2.3, -2.31, -1.48], ["Sn", 2.26, -2.27, 1.71], ["Sn", 2.25, 2.47, -1.47], ["Sn", -2.48, -2.25, -1.47], ["O", 1.34, 1.55, -3.07], ["O", -1.55, -1.34, -3.07]], "0": [["O", -0.9, 0.89, 1.51], ["O", 0.9, -0.9, 1.51], ["O", 0.9, -0.9, -1.52], ["O", -0.9, 0.89, -1.52], ["O", 1.41, 1.41, 0.0], ["O", -1.41, -1.42, 0.0], ["Sn", 0.0, 0.0, 3.18], ["Sn", 0.0, 0.0, -3.18], ["O", -1.47, 3.32, 0.0], ["O", 3.32, -1.47, 0.0], ["O", 1.47, -3.32, 0.0], ["O", -3.32, 1.47, 0.0], ["Sn", 2.36, 2.36, 1.58], ["Sn", -2.36, -2.36, 1.58], ["Sn", 2.36, 2.36, -1.59], ["Sn", -2.36, -2.36, -1.59]]}}}, "notes": {"on all the methods": ["Charges from +2 to −2 were calculated, in a supercell of 72 atoms whose images lie 9.5 Å apart. There, at one mean-value k-point, away from Γ, VASP relaxed 35 defect structures with PBEsol, and then, with r²SCAN, the best at each charge that the defect held. A relaxation stops, often at its first step in the second functional, once it is predicted to gain under 4 meV more in the first or 8 meV in the second (16 after its first step), and that gain is counted. One that runs out of steps may have up to 50 meV left. The size correction (after Kumagai and Oba) uses a static permittivity of 9.6 to 12.0 by axis. Of the structures in PBEsol, 16 began from random distortions, at charges of +2 and 0, and eleven of these came to no usable end. Where PBEsol left other forms near the best there, the lowest few were relaxed in r²SCAN too. That stage found no clearly lower state that is counted.", "An electron that might trap itself beside it wasn't sought.", "Only the nearest neighbours are listed, so longer bonds may be left out.", "Every value leaves out spin–orbit coupling, which in r²SCAN hardly changes the host's gap.", "The host was relaxed with its symmetry kept. On a coarser k-mesh that both codes took, VASP's gap with the supercell's PAW files differs from our DFT code's in HSE06 by −0.016 eV (−0.5%), and in DD-RSH-CAM by −0.038 eV (−0.9%).", "DD-RSH-CAM's share of exact exchange comes from the electronic permittivity in r²SCAN, and wasn't made self-consistent. Fitted to the screening in the random-phase approximation on r²SCAN's bands, its inverse range is 1.46 Å⁻¹.", "The search can still miss a lower structure. In 91 settled defects of a random sample, twelve further random starting structures at each charge that they held lowered the least energy at some Fermi level by over 0.1 eV in 11, in r²SCAN's first supercell. The median of those falls was 0.4 eV (17% of the gap), and the largest 1.9 eV. Counting unstable charges too, 27 of 424 states fell by over 0.1 eV. This record's values include no such further random structures.", "To scale any error here, 0.1 eV is 3.5% of this crystal's gap in HSE06. The tests and other runs of ours that the methods' notes cite mostly used earlier builds of the programs."], "on r²SCAN": ["Aligned by the mean electrostatic potential, HSE06's valence-band top lies 0.92 eV below r²SCAN's, and its conduction-band bottom 0.13 eV above r²SCAN's, whose gap is 1.80 eV with the supercell's settings. Unless it is said below, a deep level stays put while those edges move, so its depth changes by that edge's shift.", "With r²SCAN, VASP also relaxed the states that are stable or nearly so in a larger supercell, of 144 atoms whose images lie 13.5 Å apart, and corrected them likewise. That changed their energies by +0.07 eV at +2, +0.04 eV at +1 with the hole trapped and 0.00 eV at 0. The results include those changes, while the structures and the relaxation that follows a capture are the first cell's. Any other charge takes the change of the nearest one that was repeated without a trapped carrier. Counting from the valence-band top, the first cell alone gave (+1/0) at 0.39 eV.", "At the level (+1/0) the hole is localised on a single O (one with 2 Sn and 1 Ti neighbours). Its energy is taken from the orbital that it empties, in the distorted cell with that orbital filled, since r²SCAN would spread it out, and moves with the valence-band top from r²SCAN to HSE06.", "At a charge of 0, it has 6 O at 1.97 to 2.00 Å, where Sn had 6 O at 2.06 Å. At a charge of +1 the defect has the localised hole. 76% of its orbital is on one O. The O's bond to Ti, of 1.97 Å, lengthens by 0.26 Å, and its 2 bonds to Sn, of 2.09 Å, lengthen by 0.06 Å.", "At a charge of +2 it or the atoms near it can rearrange, but the best such structure that was found misses being stable by 0.16 eV where it comes nearest: it has 6 O at 1.85 to 2.15 Å, where Sn had 6 O at 2.06 Å, and lies 0.3 Å off the site, and one O atom has moved 1.0 Å off its site, and two O have formed a bond of 1.51 Å.", "At a charge of +1 the defect can capture an electron from the conduction-band bottom, which frees 2.51 eV. The atoms then move, by 2.4 amu^½ Å in mass-weighted distance, and give 1.01 eV to phonons, so the emission peaks at 1.50 eV. Of that relaxation, 0.30 eV is the correction for the cell's size, mostly for the ions' polarisation beyond it. The motion and its forces are only those within the cell. By the forces that set off that motion, the phonons' mean energy is 53 meV, and so the Huang–Rhys factor is 19. That makes the band 0.54 eV wide at half its height in the cold, and 0.62 eV at 300 K. The two states' parabolas cross 0.56 eV up, which is the classical barrier to capture without light. Any error in HSE06's gap passes into these energies. Stiff modes rule the phonons' mean energy, so the Huang–Rhys factor is a lower bound. This isn't the light of a transition within Ti's own d or f shells, which wasn't calculated. In our tests of an earlier version of this method in GaN, emission peaks were 0.15 to 0.9 eV too low, or 4 to 26% of its gap.", "Where Ti has a partly filled d or f shell, its levels are less sure, since r²SCAN misplaces such a shell.", "By this method a hole also traps itself in the perfect crystal, by 0.19 eV, so no more than the rest of its depth binds it to the defect.", "O₂ is taken as no richer than at 1000 K and 1 bar, and all else is at 0 K.", "HSE06 often makes so wide a gap too narrow, by a few tenths of an eV or, in the widest, by over 2 eV, so levels may lie further from one edge or both than is given, and one just inside the true gap may be missed. The edges' error also passes into the formation energies of charged states, and of those with a shallow or localised carrier.", "The chemical potentials rest on energies at 0 K in r²SCAN, by our DFT code, of the elements, the host and any competing phases, each relaxed within its symmetry and searched for lower magnetic states in small cells. Those phases were picked from lists of known and predicted crystals by earlier calculations and learned potentials' estimates, so one may have been missed. Unmeasured cells that seem to be only the host with a little of the guest weren't counted.", "The formation energy depends only on the difference between the two chemical potentials, and other pairs may give the same."], "on HSE06": ["Our DFT code then relaxed the perfect cell and three of the defect's structures in HSE06, on the same lattice. The perfect cell's atoms hardly moved. The valence-band top and the gap of 2.86 eV are HSE06's by our DFT code for the crystal's own cell, whose atoms were relaxed likewise, but on a k-mesh and with its symmetry kept. That widened the gap by 0.01 eV.", "At each structure's end our DFT code searched for a lower electronic state, with the net spin free. The atoms were held in that search, so it can miss a state that is lower only once they have moved. For the states that count it found none more than 0.03 eV lower.", "With r²SCAN, VASP also relaxed the states that are stable or nearly so in a larger supercell, of 144 atoms whose images lie 13.5 Å apart, and corrected them likewise. That changed their energies by +0.07 eV at +2, +0.04 eV at +1 and 0.00 eV at 0. HSE06 wasn't run in that cell, and its energies at those charges are given the same changes. Any other charge takes the change of the nearest one that was repeated without a trapped carrier. Where its own hole is spread and not trapped, that state takes the change of the one without it.", "As the Fermi level rises through the gap, the defect's charge goes from +2 to 0. (+2/0) lies 0.21 eV above the valence-band top and 2.65 eV below the conduction-band bottom. It takes more than one electron at once, but there the charge +1 lies 0.02 eV higher, so near that a negative U isn't shown. No negative state was found to be stable in the gap.", "Counting from the valence-band top, the study from r²SCAN's energies, in HSE06's gap of 2.85 eV on r²SCAN's structure, has (+1/0) at 0.35 eV. That study's energy at a charge of +1 isn't plain r²SCAN's, whose self-interaction tends to spread a carrier. The trapped hole's energy is taken from its orbital, as calculated in the same structure without that carrier.", "At a charge of 0, it has 6 O at 1.97 to 2.00 Å, where Sn had 6 O at 2.06 Å. At a charge of +2, it has 6 O at 1.83 to 2.13 Å, where Sn had 6 O at 2.06 Å, and lies 0.3 Å off the site, and one O atom has moved 1.1 Å off its site, and two O have formed a bond of 1.47 Å.", "The defect's own relaxation in HSE06 gained 0.05 eV at +2, 0.03 eV at +1 and 0.00 eV at 0. With self-interaction taken out, the study in r²SCAN traps a hole 0.35 eV from the valence-band top, at a charge of +1. Methods can differ by half an eV or more on such a carrier, even on one structure.", "The following capture's numbers are only for information, and aren't settled, since one of its two states isn't counted as stable. Its luminescence isn't settled, since with the atoms held the charge of +1 didn't stay on the defect, so these numbers are only for information. The atoms then move, by 5.8 amu^½ Å in mass-weighted distance, and give 3.20 eV to phonons, which is more than that, so it gives off no light. Of that relaxation, 0.23 eV is the correction for the cell's size, mostly for the ions' polarisation beyond it. The motion and its forces are only those within the cell. By the forces that set off that motion, the phonons' mean energy is 8 meV, and so the Huang–Rhys factor is 409. The two states' parabolas cross 0.03 eV up, which is the classical barrier to capture without light. Any error in HSE06's gap passes into these energies. That isn't among the levels above, since the state at a charge of +1 misses being stable by 0.02 eV where it comes nearest. In that state, with one unpaired electron and 82% of the atoms' spin on one O, it has 6 O at 1.84 to 2.21 Å, where Sn had 6 O at 2.06 Å.", "Where Ti has a partly filled d or f shell, its levels are less sure, since its starting structures and spins come from semilocal functionals, and a hybrid too can misplace such a shell. That near the valence-band top, and at so high a charge, (+2/0) may not lie in the gap at all, given the error of the correction for the cell's size.", "In the study in r²SCAN, the last hole at a charge of +2 is bound hardly more deeply, if at all, than one that traps itself in the perfect crystal, which gains 0.19 eV with its self-interaction avoided. So it may belong or pass to the host, and that charge may not be stable. HSE06 often makes so wide a gap too narrow, by a few tenths of an eV or, in the widest, by over 2 eV, so levels may lie further from one edge or both than is given, and one just inside the true gap may be missed.", "At a charge of +2, some of the holes are in a bond between the host's own O atoms. In HSE06 the lowest such bond that we found in the perfect crystal, calculated likewise, has its own level (+2/0) 0.28 eV below the valence-band top. To move two of the defect's holes into one far away would cost 0.99 eV at +2.", "This Ti has no valence electron left to give once the defect's charge is 0, so at +2 the further holes are on the host's atoms."], "on DD-RSH-CAM": ["Our DFT code then relaxed the perfect cell and three of the defect's structures in DD-RSH-CAM, on the same lattice. The perfect cell's atoms moved by up to 0.01 Å, which gained 0.02 eV, and the defect's structures were given the same moves beforehand. The valence-band top and the gap of 4.14 eV are DD-RSH-CAM's by our DFT code for the crystal's own cell, whose atoms were relaxed likewise, but on a k-mesh and with its symmetry kept. That widened the gap by 0.02 eV. DD-RSH-CAM's share of exact exchange falls from 100% at short range to 24% at long range, which is the inverse of the crystal's electronic permittivity, and is half way between at 0.3 Å.", "At each structure's end our DFT code searched for a lower electronic state, with the net spin free. The atoms were held in that search, so it can miss a state that is lower only once they have moved. For the states that count it found none more than 0.03 eV lower.", "With r²SCAN, VASP also relaxed the states that are stable or nearly so in a larger supercell, of 144 atoms whose images lie 13.5 Å apart, and corrected them likewise. That changed their energies by +0.07 eV at +2, +0.04 eV at +1 and 0.00 eV at 0. DD-RSH-CAM wasn't run in that cell, and its energies at those charges are given the same changes. Any other charge takes the change of the nearest one that was repeated without a trapped carrier. Where its own hole is spread and not trapped, that state takes the change of the one without it.", "As the Fermi level rises through the gap, the defect's charge goes from +2 to +1, then 0. (+2/+1) lies 1.02 eV above the valence-band top and 3.13 eV below the conduction-band bottom. (+1/0) lies 1.44 eV above the valence-band top and 2.70 eV below the conduction-band bottom. No negative state was found to be stable in the gap.", "Counting from the valence-band top, the study from r²SCAN's energies, in HSE06's gap of 2.9 eV, has (+1/0) at 0.35 eV. That puts (+1/0) 2.51 eV below HSE06's conduction-band bottom. That study's energy at a charge of +1 isn't plain r²SCAN's, whose self-interaction tends to spread a carrier. The trapped hole's energy is taken from its orbital, as calculated in the same structure without that carrier.", "At a charge of 0, it has 6 O at 1.98 to 2.01 Å, where Sn had 6 O at 2.06 Å. At a charge of +1, with one unpaired electron and 89% of the atoms' spin on one O, it has 6 O at 1.83 to 2.23 Å, where Sn had 6 O at 2.06 Å. At a charge of +2, it has 6 O at 1.83 to 2.12 Å, where Sn had 6 O at 2.06 Å, and lies 0.3 Å off the site, and one O atom has moved 1.1 Å off its site, and two O have formed a bond of 1.45 Å.", "The defect's own relaxation in DD-RSH-CAM gained 0.12 eV at +2, 0.07 eV at +1 and 0.01 eV at 0. With self-interaction taken out, the study in r²SCAN traps a hole 0.35 eV from the valence-band top, at a charge of +1. Methods can differ by half an eV or more on such a carrier, even on one structure.", "At a charge of +1 the defect can capture an electron from the conduction-band bottom, which frees 2.70 eV. The atoms then move, by 3.0 amu^½ Å in mass-weighted distance, and give 1.42 eV to phonons, so the emission peaks at 1.28 eV. Of that relaxation, 0.30 eV is the correction for the cell's size, mostly for the ions' polarisation beyond it. The motion and its forces are only those within the cell. By the forces that set off that motion, the phonons' mean energy is 51 meV, and so the Huang–Rhys factor is 28. That makes the band 0.64 eV wide at half its height in the cold, and 0.73 eV at 300 K. The two states' parabolas cross 0.29 eV up, which is the classical barrier to capture without light. Any error in DD-RSH-CAM's gap passes into these energies. Stiff modes rule the phonons' mean energy, so the Huang–Rhys factor is a lower bound. This isn't the light of a transition within Ti's own d or f shells, which wasn't calculated. This hybrid's light, as it's calculated here, wasn't checked against measurement.", "Where Ti has a partly filled d or f shell, its levels are less sure, since its starting structures and spins come from semilocal functionals, and a hybrid too can misplace such a shell.", "In the study in r²SCAN, the last hole at a charge of +2 is bound hardly more deeply, if at all, than one that traps itself in the perfect crystal, which gains 0.19 eV with its self-interaction avoided. So it may belong or pass to the host, and that charge may not be stable. In our tests on oxides of Zn, Cd or main-group metals, DD-RSH-CAM's gap was usually wider than the measured one, in nine of them by 0.7 eV on average. So this gap may be too wide, and levels may lie nearer one edge or both than is given.", "The search didn't go past a charge of +2, at which two O are bonded to each other. Such a state can often take a further hole, so a higher charge may be stable.", "The search can miss holes that are trapped on separate anions, and the hybrid was given a further start for them only where its notes say so, on one choice of atoms. So a state with several holes may lie lower than any here, by some tenths of an eV or more, which would move or add levels on the valence band's side.", "At a charge of +2, some of the holes are in a bond between the host's own O atoms. In DD-RSH-CAM the lowest such bond that we found in the perfect crystal, calculated likewise, has its own level (+2/0) 0.72 eV above the valence-band top. To move two of the defect's holes into one far away would cost 1.01 eV at +2.", "This Ti has no valence electron left to give once the defect's charge is 0, so at +2 the further holes are on the host's atoms."]}, "run_times": ["HSE06 single point, with a search for lower states, in our DFT code (72 atoms): 282 s on 8 vCPUs (AMD EPYC).", "HSE06 relaxation, with a search for lower states, in our DFT code, 3 runs (72 atoms): 135 to 949 s each on 8 vCPUs (AMD EPYC, Intel Xeon).", "HSE06 band edges of the host in our DFT code (6 atoms): 7 s on 16 vCPUs (AMD EPYC).", "HSE06 relaxation of the host's own cell in our DFT code (6 atoms): 16 s on 8 vCPUs (AMD EPYC).", "HSE06 band edges of the host in our DFT code (6 atoms): 15 s on 8 vCPUs (AMD EPYC).", "HSE06 relaxation, with a search for lower states, in our DFT code, 2 runs (72 atoms): 17 to 26 s each on one H200.", "DD-RSH-CAM single point, with a search for lower states, in our DFT code (72 atoms): 334 s on 8 vCPUs (AMD EPYC).", "DD-RSH-CAM relaxation, with a search for lower states, in our DFT code (72 atoms): 217 s on 8 vCPUs (AMD EPYC).", "DD-RSH-CAM band edges of the host in our DFT code (6 atoms): 11 s on 16 vCPUs (AMD EPYC).", "DD-RSH-CAM relaxation of the host's own cell in our DFT code (6 atoms): 16 s on 8 vCPUs (AMD EPYC).", "DD-RSH-CAM band edges of the host in our DFT code (6 atoms): 15 s on 8 vCPUs (AMD EPYC).", "DD-RSH-CAM relaxation, with a search for lower states, in our DFT code, 3 runs (72 atoms): 25 to 33 s each on one H200.", "HSE06 single point, with a search for lower states, in our DFT code (72 atoms): 15 s on one H200.", "DD-RSH-CAM single point, with a search for lower states, in our DFT code (72 atoms): 16 s on one H200.", "HSE06 single point of a reference in our DFT code, 2 runs (2 atoms): 22 to 37 s each on 8 vCPUs (AMD EPYC).", "r²SCAN single point, with a search for lower states, in our DFT code, 3 runs (72 atoms): 32 to 75 s each on 8 vCPUs (AMD EPYC).", "r²SCAN single point of a reference in our DFT code, 2 runs (2 atoms): 3 to 6 s each on 8 vCPUs (AMD EPYC)."]}